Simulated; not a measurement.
{"formula": "NaAsS2", "space_group": "P2_1/c", "property": "an insulator's band gap by Slater's half-occupation idea, a semilocal stand-in for GW", "method": {"name": "the DFT-1/2 method, starting from the crystal as relaxed in r²SCAN", "program": "VASP 6.6.1; Quantum ESPRESSO 7.5 for the free atoms' tabulated potentials", "run_in": "PBEsol-1/2", "in_general": "Ferreira, Marques and Teles's method (2008) adds to PBEsol the change in an atom's potential on losing half an electron, cut off to give the widest gap. It is self-consistent, without spin–orbit coupling. Against Tran and Blaha's measured gaps (2017), ours average 0.3 eV too wide for 32 semiconductors (at worst 1.0), and too narrow for five wide-gap oxides (0.5), seven wide-gap halides (1.0), and copper(I) oxide and halides (0.9). Quantum ESPRESSO's atomic code gives that change in the potential, and VASP the levels. Our own scripts trim the change, add it to the PAW data, choose the shells and radii, and find the band edges.", "caveats": ["Its base functional and its rule for d shells were kept here partly because the alternatives overshot measured gaps further, and this crystal may have been among those compared."]}, "values": {"band_gap_in_PBEsol-1/2_in_eV": 2.01, "excess_of_the_least_direct_gap_over_the_band_gap_in_PBEsol-1/2_in_eV": 0}, "structure": {"cell": {"a": 5.855, "b": 11.526, "c": 5.608, "beta": 90.65}, "sites": [["Na", "4e", -0.0013, 0.1248, 0.2631], ["As", "4e", 0.4423, 0.1444, 0.7499], ["S", "4e", 0.0725, 0.1258, 0.7644], ["S", "4e", 0.4942, 0.6606, 0.1605]], "relaxed_in": "r²SCAN", "starting_structure": "a measured one from the Crystallography Open Database"}, "notes_on_the_results": {"notes": ["Band gap in PBEsol-1/2, by VASP, on the structure that r²SCAN gave: 2.01 eV, direct, at the zone-boundary point k = (0.5, 0, 0). Here k is in the reciprocal axes of the conventional cell.", "In plain PBEsol, the valence top's projection on the atoms' orbitals is 73% S p, 14% As p and 11% As s. Half an electron was taken from S 3p.", "The radius was scanned on a coarser k-mesh, where plain PBEsol gives a gap of 1.32 eV. With S 3p's potential cut off at 1.57, 1.83 and 2.14 Å, the gap is 1.98, 1.99 and 1.79 eV, so 1.71 Å was taken, at the peak of a curve through those.", "With the correction, the projection is 64% S p, 17% As p and 16% As s at the valence top, and 61% As p and 20% S p at the conduction bottom.", "Band gap in r²SCAN itself, by our DFT code in the ground state: 1.55 eV, direct, at the zone-boundary point k = (0.5, 0, 0)."]}, "run_times": {"this_calculation": ["VASP, PBEsol-1/2 ground state and band-edge search, with the coarser runs that choose the correction (16 atoms, 24 k-points): 6.6 min on 16 vCPUs (Intel Xeon)."]}}